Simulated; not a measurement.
{"property": "core-level binding energies and their shifts (XPS)", "surface": "α-cristobalite SiO₂(101) with 4.9 single silanols per nm²", "species": "What this step leaves on the surface.", "step": "Hydrogen abstraction by a radical, on α-cristobalite SiO₂(101) with 4.9 single silanols per nm²: first Sb(OEt)₃ binds at O–H and loses OEt as EtOH; and in this step the radical H takes a hydrogen from the grafted group's OEt", "equation": "O–Sb(OEt)₂* + H → O–Sb(OEt)(OCHMe)* + H₂", "notation": "A star marks what is bound to the surface. The atoms before a grafted atom count the surface's hydrogens that its ligands have taken, and it may be bonded to more. OEt is ethoxo.", "molecules": ["Sb(OEt)₃, triethoxoantimony", "H, hydrogen atom"], "structure_from": "r²SCAN+rVV10 in our DFT code relaxed it, after a search with a learned potential. In that functional the step's energy is -0.50 eV, where a negative one is downhill. That doesn't show that the step occurs, and the product may have lower forms.", "series": ["Core levels after a step on α-cristobalite SiO₂(101) with 4.9 single silanols per nm²: first M(OEt)₃ binds at O–H and loses OEt as EtOH; and in this step the radical H takes a hydrogen from the grafted group's OEt, changing the central atom M", "Core levels after a step on α-cristobalite SiO₂(101) with 4.9 single silanols per nm²: first SbL₃ binds at O–H and loses L as HL; and in this step the radical H takes a hydrogen from the grafted group's L, changing the ligand L", "Core levels after a step on α-cristobalite SiO₂(101) with 4.9 single silanols per nm²: first Sb(OEt)₃ binds at O–H and loses OEt as EtOH; and in this step the radical R takes a hydrogen from the grafted group's OEt, changing the radical R"], "slab": "The slab was cut from the bulk crystal, with two sheets of tetrahedra. Its lowest layers are held at the bulk's places, and their cut bonds are capped with H. Its top was annealed with the learned potential PET-MAD-S 1.6, and r²SCAN+rVV10 then chose among several forms. Here its cell has 66 O, 32 Si, 24 H, Sb and 4 C in all, on 1.63 nm², which makes 0.61 of the added species per nm².", "definition": "A binding energy is the energy that takes one electron out of that atom's core shell, with the other electrons relaxed and the nuclei held, as in the main line of an X-ray photoelectron spectrum (XPS). It counts from the clean face's vacuum level, with the substrate's own lines held where they are on the clean face, as spectra are aligned in practice. A measured spectrum counts from the sample's Fermi level, and so lies several eV lower, so it's the distances between the lines here, the substrate's included, that compare with one. A shift is this line less the other, so that a positive one is a higher binding energy. Its initial-state part is the change in the depth of the shell's Kohn–Sham level without a hole, and its final-state part is the rest, which is negative where the hole is better screened. Satellites, multiplets and vibrations are left out.", "method": "Plane-wave PAW DFT in VASP 6.6.1, in r²SCAN, HSE06 and PBEsol, all on that one structure, with a cutoff of 450 eV, real-space projectors, Gaussian smearing of 0.05 eV, the Γ point, and the Coulomb kernel cut off across the vacuum. The PAW files are O, Si_GW, H, Sb_d_GW and C. Each energy is the difference of two self-consistent total energies, with and without the hole (ΔSCF). The hole is spherical and has no spin, and the rest of the core is frozen. The runs are spin-polarised, with the total moment held at 1 μB. The electron leaves the slab. Our own classical correction turns the thin slab, with a hole in every cell, into a thick solid with one hole. It treats the hole as a charge in a layered dielectric (after Komsa and Pasquarello, Phys. Rev. Lett. 110, 095505, 2013), whose permittivity is the slab's own answer to a field in r²SCAN. With a hole the bands' fillings are held, with few or no empty bands, so VASP's warnings of too few bands and of their order are expected. The energy is minimised until a step gains under 3 meV, or for at most 21 steps (twice, if those still gain over 30), in PBEsol from the ground state's orbitals, and then in each other functional from the last one's. That aims at the state which grows out of the ground state, though where the hole pulls an empty level down, electrons can drift into it. Charges are Bader's, from critic2, and count the hole's own. They're only a rough guide to a shift, since a hole makes its atom's basin swell, and the border between two atoms of one element moves easily. So a species' gain of Bader electrons overstates what the hole draws from the slab, most of all where its atom is bonded to the surface. A bond here is a distance within about 0.4 Å of the sum of two covalent radii.", "scale": "The calculation gives only differences, so each functional is made to match one measured line of each element, which no shift depends on: Sb 3d5/2 at 528.2 eV from the Fermi level in antimony (as given by the X-Ray Data Booklet), with HSE06 made to match r²SCAN on SbH3 gas instead; O 1s at 539.9 eV in H2O gas (as given by Ozaki et al., 2016); C 1s at 290.84 eV in CH4 gas (as given by Wang and Chong, 2025); Si 2p3/2 at 107.1 eV in SiH4 gas (our estimate from the 107.3 eV that Ozaki et al., 2016 give for Si 2p, which we take for the doublet's centre). ", "known_errors": "Our lab check was on OH, water and small molecules on oxides, half of them on TiO₂. r²SCAN missed 14 measured shifts between two lines of one element in one sample by 0.30 eV on average, or 11% of their mean size (HSE06 by 0.31 eV and PBEsol by 0.29 eV), and by 1.1 at most, and had the right sign in 14 of the 14 of 0.2 eV or more. It missed 4 distances between lines of unlike elements by 0.34 eV on average, or 0.16% (HSE06 by 0.26 eV and PBEsol by 0.53 eV), and by 0.5 at most. That met our own marks. It had no case like this one, with such a species on this sort of substrate, so these values' errors may be larger. The scale of Sb is set in a metallic crystal, and carries over to other materials less well. On such scales r²SCAN's binding energies of gases were off from measurements by -0.1 to +0.1 eV for Sn, -1.2 to -0.3 eV for Ti, -1.1 to -0.3 eV for Cr, +0.3 to +0.4 eV for Fe and +0.2 to +0.9 eV for Co (at most 0.3%), and no other element was tested. A distance between such a line and another element's has that error too, and shifts between like compounds should be surer. On the molecules by which we chose the PAW files, r²SCAN's shifts differed on average from those of all-electron PySCF, whose whole core relaxes, by 0.01 eV for Sb (0%; 3 molecules; 0.03 eV in the final-state part alone), 0.03 eV for O (2%; 8 molecules; 0.05 eV in the final-state part alone), 0.05 eV for C (1%; 10 molecules; 0.03 eV in the final-state part alone) and 0.18 eV for Si (7%; 6 molecules; 0.11 eV in the final-state part alone). In tests on a few insulators and semiconductors, a line moved by 0.03 eV on average and 0.16 at most with the holes twice as far apart, at the same coverage (21 holes, in PBEsol); by 0.03 eV on average and 0.10 at most with a thicker slab (9 holes, in PBEsol); by 0.01 eV on average and 0.08 at most with a finer k-mesh (15 holes, in PBEsol); by 0.03 eV on average and 0.13 at most with a cutoff of 600 eV and exact projectors (9 holes, in r²SCAN). Between our thin slabs of one compound, the distance of the substrate's own lines from each other varies by up to about 0.4 eV (0.7 in SrTiO₃). No shift of a surface species from a free molecule was checked against measurements, and such a one also has the error of the face's vacuum level. The lines are for this coverage, and include the field of the species in the other cells. In three PBEsol tests outside metals, a quarter of the coverage moved a line by 0.14 to 0.37 eV, or 14 to 27% of the species' change to the vacuum level. A line also depends on its structure: bonds 0.02 Å shorter moved one molecule's Hf 4f by 0.22 eV.", "substrate": {"about": "Its own lines are of a hole on one atom near the clean slab's middle, which is only 4 Å under its outermost atoms, moved by their initial-state shifts to the mean of that element's atoms there.", "binding_energy_eV": {"Si 2p3/2": {"r²SCAN": 108.64, "HSE06": 108.69, "PBEsol": 108.4}, "O 1s": {"r²SCAN": 537.97, "HSE06": 537.95, "PBEsol": 537.94}}, "electronic_permittivity_in_the_slab's_middle_in_r²SCAN": 2.2, "change_of_the_vacuum_level_from_the_clean_face's_in_r²SCAN_eV": -0.3}, "lines": [{"line": "Sb 3d5/2", "atom": "Sb1", "which_is": "Sb in C4H9O2Sb, bonded to 2 O, and to O of the surface", "atoms_like_it_with_itself": 1, "bond_lengths_ang": {"O": [1.97, 1.98], "surface O": [1.95]}, "height_over_the_clean_face's_outermost_heavy_atom_ang": 1.4, "doubt": "Its energy was slow to settle, probably as electrons drifted into a level that the hole pulls down. So every functional's value may include some or all of that transfer, and a measured line may be split, or lie higher. ", "binding_energy_eV": {"r²SCAN": 536.05, "HSE06": 536.25, "PBEsol": 535.97}, "shifts": [{"from": "free Sb(OEt)3's Sb bonded to 3 O", "eV": {"r²SCAN": 0.16, "HSE06": 0.22, "PBEsol": 0.14}, "initial-state_part_in_r²SCAN_eV": 0.93, "final-state_part_in_r²SCAN_eV": -0.77}], "in_r²SCAN": {"bader_charge_without_and_with_the_hole_e": [1.93, 2.24], "species'_gain_of_bader_electrons_with_the_hole": 0.21, "moment_without_and_with_the_hole_muB": [0.03, 0.13], "correction_for_the_hole's_images_already_included_eV": 2.19}}, {"line": "O 1s", "atom": "O2", "which_is": "O in C4H9O2Sb, bonded to C and Sb", "atoms_like_it_with_itself": 2, "bond_lengths_ang": {"C": [1.44], "Sb": [1.98]}, "hydrogen_bonds": ["accepted from O, 1.66 Å from the H"], "height_over_the_clean_face's_outermost_heavy_atom_ang": 1.4, "doubt": "Its energy was slow to settle, probably as electrons drifted into a level that the hole pulls down. So every functional's value may include some or all of that transfer, and a measured line may be split, or lie higher. ", "binding_energy_eV": {"r²SCAN": 537.16, "HSE06": 537.15, "PBEsol": 537.31}, "shifts": [{"from": "the substrate's own line", "eV": {"r²SCAN": -0.81, "HSE06": -0.8, "PBEsol": -0.63}, "initial-state_part_in_r²SCAN_eV": -0.05, "final-state_part_in_r²SCAN_eV": -0.76}, {"from": "free Sb(OEt)3's O bonded to C and Sb", "eV": {"r²SCAN": 0.2, "HSE06": 0.21, "PBEsol": 0.21}, "initial-state_part_in_r²SCAN_eV": 0.91, "final-state_part_in_r²SCAN_eV": -0.71}], "in_r²SCAN": {"bader_charge_without_and_with_the_hole_e": [-1.19, -0.71], "species'_gain_of_bader_electrons_with_the_hole": 0.14, "range_of_the_like_atoms'_initial-state_shifts_from_this_one_eV": [0.0, 0.07], "correction_for_the_hole's_images_already_included_eV": 2.21}}, {"line": "C 1s", "atom": "C3", "which_is": "C in C4H9O2Sb, bonded to H, O and C", "atoms_like_it_with_itself": 1, "bond_lengths_ang": {"H": [1.08], "O": [1.36], "C": [1.48]}, "height_over_the_clean_face's_outermost_heavy_atom_ang": 1.7, "doubt": "Its energy was slow to settle, probably as electrons drifted into a level that the hole pulls down. So every functional's value may include some or all of that transfer, and a measured line may be split, or lie higher. The atom has a moment, so its measured line is split by the hole's spin, and this is only about the mean of those parts.", "binding_energy_eV": {"r²SCAN": 291.13, "HSE06": 291.14, "PBEsol": 291.23}, "shifts": [{"from": "free Sb(OEt)3's C bonded to 2 H, O and C", "eV": {"r²SCAN": -0.66, "HSE06": -0.68, "PBEsol": -0.57}, "initial-state_part_in_r²SCAN_eV": 0.0, "final-state_part_in_r²SCAN_eV": -0.66}], "in_r²SCAN": {"bader_charge_without_and_with_the_hole_e": [0.47, -0.31], "species'_gain_of_bader_electrons_with_the_hole": 0.09, "moment_without_and_with_the_hole_muB": [0.43, 0.47], "correction_for_the_hole's_images_already_included_eV": 2.22}}, {"line": "C 1s", "atom": "C4", "which_is": "C in C4H9O2Sb, bonded to 2 H, O and C", "atoms_like_it_with_itself": 1, "bond_lengths_ang": {"H": [1.1, 1.1], "O": [1.44], "C": [1.51]}, "height_over_the_clean_face's_outermost_heavy_atom_ang": 2.2, "doubt": "Its energy was slow to settle, probably as electrons drifted into a level that the hole pulls down. So every functional's value may include some or all of that transfer, and a measured line may be split, or lie higher. ", "binding_energy_eV": {"r²SCAN": 291.98, "HSE06": 292.02, "PBEsol": 292.08}, "shifts": [{"from": "free Sb(OEt)3's C bonded to 2 H, O and C", "eV": {"r²SCAN": 0.19, "HSE06": 0.21, "PBEsol": 0.28}, "initial-state_part_in_r²SCAN_eV": 0.69, "final-state_part_in_r²SCAN_eV": -0.5}], "in_r²SCAN": {"bader_charge_without_and_with_the_hole_e": [0.5, -0.56], "species'_gain_of_bader_electrons_with_the_hole": 0.1, "correction_for_the_hole's_images_already_included_eV": 2.26}}, {"line": "C 1s", "atom": "C5", "which_is": "C in C4H9O2Sb, bonded to 3 H and C", "atoms_like_it_with_itself": 2, "bond_lengths_ang": {"H": [1.09, 1.09, 1.1], "C": [1.48]}, "height_over_the_clean_face's_outermost_heavy_atom_ang": 2.2, "doubt": "Its energy was slow to settle, probably as electrons drifted into a level that the hole pulls down. So every functional's value may include some or all of that transfer, and a measured line may be split, or lie higher. ", "binding_energy_eV": {"r²SCAN": 290.19, "HSE06": 290.17, "PBEsol": 290.33}, "shifts": [{"from": "free Sb(OEt)3's C bonded to 3 H and C", "eV": {"r²SCAN": -0.24, "HSE06": -0.26, "PBEsol": -0.13}, "initial-state_part_in_r²SCAN_eV": 0.31, "final-state_part_in_r²SCAN_eV": -0.55}], "in_r²SCAN": {"bader_charge_without_and_with_the_hole_e": [0.02, -1.12], "species'_gain_of_bader_electrons_with_the_hole": 0.06, "range_of_the_like_atoms'_initial-state_shifts_from_this_one_eV": [0.0, 0.16], "correction_for_the_hole's_images_already_included_eV": 2.27}}, {"line": "O 1s", "atom": "O6", "which_is": "surface O bonded to Si, and to Sb of the species", "atoms_like_it_with_itself": 1, "bond_lengths_ang": {"Si": [1.6], "species Sb": [1.95]}, "height_over_the_clean_face's_outermost_heavy_atom_ang": -0.4, "doubt": "Its energy was slow to settle, probably as electrons drifted into a level that the hole pulls down. So every functional's value may include some or all of that transfer, and a measured line may be split, or lie higher. ", "binding_energy_eV": {"r²SCAN": 537.02, "HSE06": 537.0, "PBEsol": 537.1}, "shifts": [{"from": "the substrate's own line", "eV": {"r²SCAN": -0.95, "HSE06": -0.96, "PBEsol": -0.84}, "initial-state_part_in_r²SCAN_eV": -0.3, "final-state_part_in_r²SCAN_eV": -0.65}], "in_r²SCAN": {"bader_charge_without_and_with_the_hole_e": [-1.47, -0.85], "correction_for_the_hole's_images_already_included_eV": 2.08}}], "agreement_of_the_functionals": {"shifts_whose_sign_they_agree_on": 7, "shifts_whose_sign_they_disagree_on": 0, "their_mean_span": "0.10 eV, or 22% of the shifts' mean size"}, "clean_face's_top_atoms'_binding_energies_in_r²SCAN_eV": ["O bonded to H and Si, 0.3 Å deep: 538.52", "O bonded to 2 Si, 1.3 Å deep: 538.13", "O bonded to 2 Si, 1.9 Å deep: 538.04", "O bonded to 2 Si, 2.9 Å deep: 537.98"], "structure": {"about": "In Å, with z along the outward normal. The atoms with lines are numbered, and the rest of the species and the slab's nearest atoms follow.", "cell_ang": [[12.857, 0.0, 0.0], [-2.052, 12.692, 0.0], [0.0, 0.0, 22.0]], "atoms": ["Sb1 0.00 0.00 0.00", "O2 0.30 1.96 -0.01", "C3 -2.83 0.78 0.31", "C4 1.38 2.51 0.76", "C5 -4.17 0.41 0.78", "O6 -0.75 0.17 -1.79", "C 1.93 3.74 0.07", "H 2.29 3.49 -0.93", "H 1.16 4.50 -0.02", "H 2.76 4.15 0.64", "H 2.18 1.76 0.87", "H 1.01 2.76 1.76", "O -1.79 0.06 0.82", "H -4.23 0.40 1.87", "H -4.46 -0.60 0.44", "H -4.91 1.11 0.39", "H -2.67 1.26 -0.65", "Si -0.91 -0.54 -3.22", "H -0.64 3.02 -0.86", "H -3.40 3.32 -1.40", "O -0.36 0.51 -4.33", "O -0.06 -1.92 -3.27", "O -1.23 3.65 -1.34", "O -2.43 -0.97 -3.53", "O 2.68 0.32 -1.39", "O 1.61 1.92 -3.17", "O -4.32 3.31 -1.71", "O -3.76 1.24 -3.30", "O 0.46 5.27 -2.71", "O 4.20 2.08 -2.73", "Si 2.94 1.07 -2.82", "O 2.98 5.44 -3.41", "O -4.94 -1.10 -2.72", "Si 0.43 1.92 -4.27", "H 2.99 -0.60 -1.35", "Si -0.82 4.28 -2.77", "Si -4.57 2.63 -3.18", "O -6.56 -2.82 -1.39"]}, "run_times": ["the ground state of a slab in VASP, in PBEsol and then r²SCAN and then HSE06, with its answer to a field (127 atoms): 6,632 s on 16 vCPUs (AMD EPYC).", "a core hole of a slab in VASP, in PBEsol and then r²SCAN and then HSE06, 6 runs (127 atoms): 2,183 to 4,049 s each on 16 vCPUs (AMD EPYC, Intel Xeon)."]}